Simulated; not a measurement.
{"material": "amorphous Si₅₀B₂₅K₂₅ oxide", "nominal_atomic_percent": {"B": 10.0, "K": 10.0, "O": 60.0, "Si": 20.0}, "how_its_cells_were_made": "The learned potential PET-MAD-S 1.6 cooled 6 melts of about 100 atoms (starting temperature 3900 to 4500 K) at 110 to 120 K/ps, with its pressure corrected to DFT's, to 45% of their starting temperature, and then to 300 K in a few ps. VASP, in r²SCAN+rVV10 without spin, then relaxed each glass's atoms and volume at 0 K. Springs kept the hot anions from pairing. So fast a quench leaves more disorder than a real glass has, and the composition may really crystallise or unmix.", "caution": "Some of these results are doubtful; see the notes after them.", "cells": 6, "density": {"method": "The volume that VASP's r²SCAN+rVV10 gave after the learned potential's quench.", "known_error": "It was 4% from the measured density (root mean square) in 45 oxide glasses and dense films.", "g_per_cm3": 2.22}, "thermal_conductivity": {"method": "Calculated by the harmonic theory of Allen and Feldman, in r²SCAN+rVV10 without spin, by our plane-wave PAW DFT code. That relaxed each cell's atoms again at its volume, to 0.003 eV/Å, and found its force constants by perturbation theory, at 500 eV and Γ. They were interpolated to 4×4×4 wavevectors, with the long-ranged forces of the Born charges. A mode's diffusivity sums its couplings to the others by the heat flux, and we gave that sum's delta function a Gaussian's standard deviation of 1.4 to 1.5 meV, which is four spacings of the lower half of the modes. The modes have Bose–Einstein statistics, and the structure is frozen at every temperature. Anharmonicity, the long free paths of sound waves, any electrons' heat and a film's interfaces are left out.", "known_error": "It usually reads low, and it failed its check on films. For about 55 bulk oxide glasses at room temperature, it gave a median 0.8 of the measured value, and 0.65 to 1.1 for eight in ten. About a quarter of those were measured as diffusivities, which we multiplied by our own heat capacities. For 19 oxide and nitride films the median was 0.8 too, but that range was 0.5 to 1.6, and it predicted the changes between one laboratory's films no better than assuming none. In–Zn and In–Ga–Zn oxides read 0.45 to 0.75, and no oxide of Hf or Zr could be checked. Other temperatures are nearly unchecked, and the cold values can be much lower still, as Si₃N₄'s was at 100 K.", "numerical_tests": "In tests on three to fourteen oxide cells each, other k-points, a higher cutoff or HSE06 moved the value at 300 K by under 2%. Twice the atoms moved Al₂O₃'s by 2%, and SiO₂'s by −1 ± 8%. VASP's force constants, with our own sum, agreed within 3% in two cells.", "cautions": ["Some of these results are doubtful; see the notes after them."], "at_300_k_w_per_m_k": 0.615, "its_standard_error_over_the_cells": 0.02, "by_cell_at_300_k_w_per_m_k": {"1": 0.645, "2": 0.657, "3": 0.542, "4": 0.608, "5": 0.591, "6": 0.645}, "thermal_diffusivity_at_300_k_mm2_per_s": 0.365, "by_temperature_w_per_m_k": {"100 K": 0.349, "150 K": 0.451, "200 K": 0.522, "250 K": 0.575, "300 K": 0.615, "400 K": 0.672, "500 K": 0.709, "600 K": 0.734}, "notes_on_the_results": {"cautions": ["In cell 6, some interpolated modes away from Γ are imaginary, and are left out."]}}, "minimum_thermal_conductivity": {"method": "Cahill and Pohl's formula, for comparison, with the speeds of sound from Voigt's averages of VASP's r²SCAN+rVV10 elastic constants. For those a learned potential proposed how the ions follow a strain.", "known_error": "For about 75 oxides and nitrides, the value at 300 K was a median 1.0 times the measured one, and 0.7 to 1.6 for eight in ten. Such cells' Young's moduli average about a fifth under the measured ones, so the speeds are probably a tenth low.", "longitudinal_and_transverse_speeds_km_per_s": [4.22, 2.45], "at_300_k_w_per_m_k": 0.77, "at_high_temperature_w_per_m_k": 0.83}, "thermodynamics": {"method": "Our harmonic sums over the same r²SCAN+rVV10 modes of our DFT code, at constant volume.", "known_error": "They weren't checked against measurements. They leave out anharmonicity, expansion, the glass transition and the configurational entropy.", "heat_capacity_j_per_g_k": {"100 K": 0.336, "150 K": 0.473, "200 K": 0.586, "250 K": 0.68, "300 K": 0.761, "400 K": 0.886, "500 K": 0.973, "600 K": 1.03}, "vibrational_entropy_at_300_k_j_per_k_and_mole_of_atoms": 17.4, "zero_point_energy_mev_per_atom": 99.9}, "vibrations": {"method": "Our sums over the same harmonic r²SCAN+rVV10 modes and Allen–Feldman diffusivities of our DFT code, with the cells pooled. A participation ratio is 1 where all atoms share a mode's energy equally.", "known_error": "They weren't checked against measurements. In four cells of various glasses, VASP's wavenumbers agreed within about 5 cm⁻¹ (root mean square). So small a cell describes the lowest band poorly, and overstates a localised mode's participation ratio.", "columns": ["per cent of the modes", "their mean diffusivity in mm²/s", "per cent of the conductivity at 300 K", "their mean participation ratio at Γ", "per cent of the infrared intensity at Γ, by the Born charges of every cell"], "by_wavenumber_per_cm": {"0 to 100": [11.1, 0.569, 27.9, 0.25, 0.6], "100 to 200": [14.9, 0.437, 27.9, 0.3, 1.6], "200 to 300": [10.3, 0.365, 14.9, 0.38, 1.1], "300 to 400": [10.0, 0.337, 11.9, 0.41, 2.6], "400 to 500": [9.1, 0.274, 7.7, 0.39, 6.3], "500 to 600": [5.9, 0.172, 2.7, 0.27, 2.7], "600 to 700": [5.6, 0.187, 2.2, 0.24, 3.3], "700 to 800": [6.1, 0.196, 2.0, 0.24, 5.2], "800 to 900": [4.5, 0.099, 0.6, 0.15, 6.5], "900 to 1000": [4.6, 0.076, 0.3, 0.12, 12.4], "1000 to 1100": [6.8, 0.196, 1.0, 0.18, 25.9], "1100 to 1200": [5.9, 0.221, 0.7, 0.17, 11.9], "1200 to 1300": [1.3, 0.098, 0.1, 0.07, 3.5], "1300 to 1400": [1.4, 0.088, 0.0, 0.04, 6.3], "1400 to 1500": [1.3, 0.099, 0.0, 0.03, 6.4], "1500 to 1600": [0.8, 0.046, 0.0, 0.02, 2.7], "1600 to 1700": [0.1, 0.001, 0.0, 0.02, 0.0], "1900 to 2000": [0.1, 0.011, 0.0, 0.02, 0.2], "2000 to 2100": [0.2, 0.044, 0.0, 0.03, 0.8]}}, "dielectric_response": {"method": "Perturbation theory in r²SCAN+rVV10 by our DFT code, on a shifted 2×2×2 mesh, with the ions' part from the harmonic modes at Γ. One soft mode can dominate that part in a cell, so these are medians over every cell.", "known_error": "These weren't themselves checked against measurements. In 356 oxide cells both constants were a median 2% above those of a method in VASP, whose static constant erred by about 25% against measured oxides. That one was 1.6 to 1.8 times too high for five of nine films with much La or Zr, and only 0.4 to 0.6 of the four highest measured constants, those of Nb₂O₅, SrTa₂O₆, LaLuO₃ and a bismuth borate.", "electronic_dielectric_constant": 2.19, "static_dielectric_constant": 5.27, "mean_born_charges_e": {"B": 2.08, "K": 1.17, "O": -1.57, "Si": 3.08}}, "notes_on_the_results": {"caution": ["In these cells, as last relaxed in r²SCAN+rVV10 by our DFT code, boron has only two neighbours within 2 Å at 4 of 60 sites. The learned potential's fast quench often leaves such atoms, which a real glass needn't have. In r²SCAN+rVV10, cells with them typically have a harmonic mode at 1,800 to 2,100 cm⁻¹, which cells without them lack."]}, "run_times": ["r²SCAN+rVV10 relaxation, perturbation theory with a field and Allen–Feldman sums in our DFT code, 6 runs (100 atoms): 439 to 541 s each on 16 vCPUs (AMD EPYC)."]}